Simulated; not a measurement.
{"formula": "NdZn5", "space_group": "P6/mmm", "property": "relaxed structure and formation energy", "method": {"name": "r²SCAN", "program": "our DFT code", "known_error": "On compounds of trivalent lanthanides with 4f in the core in our tests, it missed measured volumes by 1.5% and five formation enthalpies by 0.1 eV per atom on average. Its competing phases and elements may have used one too. Put on one zero, their energies agreed within 0.13 meV per atom in nine of ten, but about one magnetic run in fifty ended in another state."}, "notes": ["A learned potential took the relaxation's first steps, and DFT finished it. No distortion of lower symmetry was looked for, except any that an order of spins or orbitals brings, so the crystal may be unstable against one.", "The hull is built from a list of measured and predicted phases of these elements, in the same method. Most of those were relaxed by a learned potential and then loosely by DFT, which in a few left the potential's cell as it was.", "The states at the Fermi level are averaged over about 0.1 eV.", "A label such as Zn1 counts that element's sites, in the structure's order.", "The formation energy is relative to double hcp Nd and hcp Zn.", "Nd is calculated as trivalent, with its 4f electrons held in the core, so their moment and levels are left out. Its PAW file is pslibrary's, regenerated with an added f projector that was set by agreement with VASP.", "Holding 4f in the core leaves false steps in formation energy from one lanthanide to the next. The energy above the hull mostly cancels these steps. A frozen 4f shell overstates the lanthanides' contraction. In our r²SCAN tests against measured cells, insulators' volumes were typically 2% too large with Pr or Nd and 1 to 2% too small with Dy to Tm, against 0.5% too large with Y, La or Lu."], "caution": "Some of these results are doubtful; see the notes after them.", "structure": {"cell": {"a": 5.352, "c": 4.166}, "sites": [["Nd", "1a", 0, 0, 0], ["Zn", "2c", "1/3", "2/3", 0], ["Zn", "3g", 0.5, 0, 0.5]], "relaxed_in": "r²SCAN", "before_relaxation": {"source": "a measured one from the Crystallography Open Database", "space_group": "P6/mmm", "cell": {"a": 5.404, "c": 4.243}, "sites": [["Nd", "1a", 0, 0, 0], ["Zn", "2c", "1/3", "2/3", 0], ["Zn", "3g", 0.5, 0, 0.5]]}}, "values": {"formation_energy_eV_per_atom": -0.354, "energy_above_hull_meV_per_atom": 0, "band_gap_eV": 0.0, "states_at_fermi_level_per_eV_per_atom": 0.32, "unenhanced_sommerfeld_coefficient_mJ_per_K2_per_mol_of_atoms": 0.76, "density_g_per_cm3": 7.57, "volume_Å3_per_atom": 17.23, "magnetic_order_without_4f_moments": "none", "dimensions_of_bonding": 3, "is_polar": false, "nearest_neighbours_Å": {"Zn–Zn": 2.59, "Nd–Zn": 3.09}, "neighbours": {"Nd": "18 Zn (6 at 3.09 and 12 at 3.39 Å)", "Zn1": "9 Zn (6 at 2.59 and 3 at 3.09 Å) and 3 Nd at 3.09 Å", "Zn2": "8 Zn (4 at 2.59 and 4 at 2.68 Å) and 4 Nd at 3.39 Å [icosahedron]"}, "lowest_mixture_of_other_formulas": [{"formula": "NdZn4", "space_group": "Cmcm", "share_of_atoms": 0.583, "formation_energy_eV_per_atom": -0.375, "structure_is_by_analogy": true}, {"formula": "Nd3Zn22", "space_group": "I4_1/amd", "share_of_atoms": 0.417, "formation_energy_eV_per_atom": -0.319, "structure_is_from": "the Materials Project"}], "energy_above_that_mixture_meV_per_atom": -3}, "measured": ["Measured at an unlisted temperature: a = 5.404 Å and c = 4.243 Å (Green, Journal of the Less-Common Metals 32, 391, 1973; COD 1523719). The relaxed volume is 3.7% smaller.", "Measured: volume 17.88 Å³/atom (diffraction)."], "notes_on_the_results": {"notes": ["Learned potentials relaxed some other structures of this formula and put them higher, and DFT didn't calculate them, so one may still be lower. The nearest is in space group P6_3/mmc, and is estimated to lie about 25 meV per atom higher.", "The relaxed crystal is itself among the listed phases, one from the Materials Project, and the Materials Project or the COD lists a sample in its space group.", "No lower state came from starting with parallel or opposed spins."]}, "run_times": {"relaxation_and_ground_state": ["Our DFT code, r²SCAN single point, 10 runs: from 5 s (6 atoms, 441 k-points, spin-polarised, light settings) to 11 s (6 atoms, 972 k-points) on 4 vCPUs (AMD EPYC), summing to 75 s.", "Our DFT code, r²SCAN single point, 2 runs (12 atoms, spin-polarised, light settings): 6 s (240 k-points) and 8 s (216 k-points) on 16 vCPUs (AMD EPYC).", "Our DFT code, r²SCAN relaxation (6 atoms, 441 k-points, 5 steps): 7 s on 4 vCPUs (AMD EPYC).", "Our DFT code, r²SCAN single point with band energies (6 atoms, 640 k-points, bands at 171 k-points): 8 s on 4 vCPUs (AMD EPYC).", "Together these used 9.7 vCPU-minutes."]}}